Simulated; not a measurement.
{"formula": "Y2Ni3PdGa4", "space_group": "P-4m2", "property": "orbital make-up of the electronic states", "method": {"name": "r²SCAN, with Löwdin's projections of the states", "program": "our DFT code", "known_error": "In our tests on 61 crystals, our DFT code and VASP agreed within 0.05 eV on a centre and 1 point on a share nine times in ten, but another choice of orbitals often changes a share by 10 to 60% of itself, and typically moves a centre by 0.1 eV, or by 0.3 for an early metal's d and 0.7 for a metal's p."}, "notes": ["Our DFT code projects the states on free atoms' orbitals, made orthogonal by Löwdin's method, and our own script averages over energy, so counts and shares are approximate.", "A shell's centre is the mean energy of the middle 80% of its filled states, over all its element's atoms, and its marks are the means around their 10% and 90% points. Its count includes its share of the bonds, so a formally empty shell has one too.", "Energies are from the Fermi level, and states are counted down to −12 eV, or −17 for Y 4d, Ga 4s and Ga 4p. A shell may have gaps between its marks, so its centre is a mean and needn't be a level. Weight in a distant band can pull a mark far out, and the centre too.", "Densities of states are of both spins, and are converged to about 5%, except beside narrow peaks and in dips. Those at the Fermi level are averaged over about 0.1 eV, so beside a steep edge they take in its tail.", "The rest of the states lies in shells that aren't named, such as most elements' outer s, or in no orbital, as between the atoms. Most metals' empty p shells aren't projected on, so their neighbours' counts and shares take in part of that weight.", "The d shell of Y is wide enough to take in part of the neighbours' states, so its weight in the filled states and at the Fermi level can be too high."], "values": {"filled_shells": {"Y 4d": {"electrons_per_atom": 2.0, "centre_eV": -2.52, "lower_mark_eV": -6.8, "upper_mark_eV": -0.3}, "Ni 3d": {"electrons_per_atom": 8.9, "centre_eV": -1.87, "lower_mark_eV": -3.0, "upper_mark_eV": -1.0}, "Pd 4d": {"electrons_per_atom": 9.2, "centre_eV": -3.71, "lower_mark_eV": -5.0, "upper_mark_eV": -2.1}, "Ga 4s": {"electrons_per_atom": 1.2, "centre_eV": -6.79, "lower_mark_eV": -9.0, "upper_mark_eV": -2.4}, "Ga 4p": {"electrons_per_atom": 2.4, "centre_eV": -2.95, "lower_mark_eV": -6.5, "upper_mark_eV": -0.5}}, "states_at_the_fermi_level_per_eV_per_atom": 0.58, "mean_states_per_eV_per_atom_in_ranges_from_the_fermi_level": {"−1.5 to 0 eV": 0.72, "−0.3 to 0 eV": 0.67, "0 to 0.3 eV": 0.55, "0 to 1.5 eV": 0.46}, "shares_at_the_fermi_level_percent": {"Ga 4p": 33, "Ni 3d": 28, "Y 4d": 26, "Pd 4d": 4, "Ga 4s": 2, "the rest": 6}, "states_at_the_fermi_level_per_eV_per_atom_of_its_element": {"Y 4d": 0.76, "Ni 3d": 0.54, "Pd 4d": 0.22, "Ga 4s": 0.034, "Ga 4p": 0.49}}, "structure": {"cell": {"a": 4.003, "c": 10.272}, "sites": [["Y", "2g", 0, 0.5, 0.2635], ["Ni", "1a", 0, 0, 0], ["Ni", "2g", 0, 0.5, 0.632], ["Pd", "1b", 0.5, 0.5, 0], ["Ga", "1c", 0.5, 0.5, 0.5], ["Ga", "1d", 0, 0, 0.5], ["Ga", "2g", 0, 0.5, 0.8596]], "relaxed_in": "r²SCAN", "starting_structure": "a calculated one from the Alexandria database"}, "ground_state": {"method": "r²SCAN", "program": "our DFT code", "energy_above_hull_meV_per_atom": 19, "magnetic_order": "none"}, "notes_on_the_results": {"notes": ["Within 1.5 eV of the Fermi level the density of states, per eV and atom and averaged over about 0.1 eV, is highest (1.98) at the lower end of that range. Within 1.5 eV of the Fermi level it is lowest (0.33) at +1.25 eV."]}, "run_times": {"this_property": ["Our DFT code, r²SCAN single point with density of states (10 atoms, 324 k-points, 1,792-point k-mesh for the density of states): 36 s on 16 vCPUs (AMD EPYC)."]}}